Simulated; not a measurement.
{"formula": "BaGa2O4", "space_group": "P6_322", "property": "orbital make-up of the electronic states", "method": {"name": "r²SCAN, with Löwdin's projections of the states", "program": "our DFT code", "known_error": "In our tests on 61 crystals, our DFT code and VASP agreed within 0.05 eV on a centre and 1 point on a share nine times in ten, but another choice of orbitals often changes a share by 10 to 60% of itself, and typically moves a centre by 0.1 eV, or by 0.3 for an early metal's d and 0.7 for a metal's p."}, "notes": ["Our DFT code projects the states on free atoms' orbitals, made orthogonal by Löwdin's method, and our own script averages over energy, so counts and shares are approximate.", "A shell's centre is the mean energy of the middle 80% of its filled states, over all its element's atoms, and its marks are the means around their 10% and 90% points. Its count includes its share of the bonds, so a formally empty shell has one too.", "What a shell has below the lowest energy that is counted, as in the 2s bands of N, O and F, is left out, so its count can be short.", "Energies are from the valence-band top, and states are counted down to −12 eV, or −17 for Ba 5p and Ga 4s. A shell may have gaps between its marks, so its centre is a mean and needn't be a level. Weight in a distant band can pull a mark far out, and the centre too.", "The shares of the highest filled and the lowest empty state are means over any states that are degenerate with them. Those within 0.3 eV can differ, since a flatter band nearby can outweigh that state.", "The empty d shell of Ba is projected on for the shares, and not for the counts.", "The d shell of Ba is wide enough to take in part of the neighbours' states, so its weight in the filled states can be too high.", "These states are calculated without spin–orbit coupling, which would split Ba 5p.", "The remaining notes are on the crystal's structure and ground state.", "The gap in r²SCAN is typically 20 to 30% too narrow, by our tests."], "caution": "Some of these results are doubtful; see the notes after them.", "structure": {"cell": {"a": 5.311, "c": 9.127}, "sites": [["Ba", "2b", 0, 0, 0.25], ["Ga", "4f", "1/3", "2/3", 0.0502], ["O", "2c", "1/3", "2/3", 0.25], ["O", "6g", 0.3314, 0, 0]], "relaxed_in": "r²SCAN", "starting_structure": "a calculated one from the Open Quantum Materials Database"}, "values": {"filled_shells": {"Ba 5p": {"electrons_per_atom": 5.9, "centre_eV": -10.38, "lower_mark_eV": -10.5, "upper_mark_eV": -10.0}, "Ga 4s": {"electrons_per_atom": 0.5, "centre_eV": -5.02, "lower_mark_eV": -6.9, "upper_mark_eV": -3.1}, "Ga 4p": {"electrons_per_atom": 0.9, "centre_eV": -2.85, "lower_mark_eV": -8.1, "upper_mark_eV": -1.3}, "O 2p": {"electrons_per_atom": 5.1, "centre_eV": -1.46, "lower_mark_eV": -4.3, "upper_mark_eV": -0.2}}, "shares_within_0.3_eV_of_the_valence_band_top_percent": {"O 2p": 95, "Ba 5d": 2, "the rest": 3}, "shares_within_0.3_eV_of_the_conduction_band_bottom_percent": {"Ga 4s": 14, "O 2p": 11, "Ga 4p": 3, "Ba 5d": 2, "the rest": 70}, "shares_of_the_highest_filled_state_percent": {"O 2p": 94, "the rest": 6}, "shares_of_the_lowest_empty_state_percent": {"Ga 4s": 14, "O 2p": 8, "Ga 4p": 2, "Ba 5d": 2, "the rest": 75}}, "ground_state": {"method": "r²SCAN", "program": "our DFT code", "energy_above_hull_meV_per_atom": 29, "magnetic_order": "none"}, "notes_on_the_results": {"notes": ["The highest energy at which Ba 5p holds most of the states is −10.07 eV, and the next band begins 3.85 eV above that.", "The rest of the states lies in shells that aren't named, such as most elements' outer s, or in no orbital, as between the atoms. At the conduction-band bottom it is so large that the named shells are a poor description. Most metals' empty p shells aren't projected on, so their neighbours' counts and shares take in part of that weight.", "The remaining notes are on the crystal's structure and ground state.", "The crystal lies 29 meV per atom above another structure of this formula, one built by analogy with a form of BaFe₂O₄, in space group Cmc2_1."]}, "run_times": {"this_property": ["Our DFT code, r²SCAN single point with density of states, 2 runs (14 atoms, 108 k-points, 864-point k-mesh for the density of states): 14 to 18 s each on 16 vCPUs (AMD EPYC).", "Of these, the runs added for the analysis of the shells (methods run: r²SCAN) used 3.7 vCPU-minutes.", "Of these, the runs added for the analysis of the band edges (methods run: r²SCAN) used 4.8 vCPU-minutes.", "A calculation may also rest on runs that weren't added for it."]}}